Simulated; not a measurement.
{"formula": "CaAu2ZnGa", "space_group": "I-4m2", "property": "electric field gradients and quadrupole couplings", "method": {"name": "r²SCAN", "program": "dft", "known_error": "These runs use's own PAW data, which differ from the ground state's."}, "notes": ["The gradients are for atoms at rest. Vzz is the tensor's principal value of largest size. A coupling is the size of eQVzz/h, for the isotope's tabulated quadrupole moment Q (Stone, IAEA, INDC(NDS)-0833, 2021).", "Spin–orbit coupling is left out, which can move the gradients at and beside Au. In our tests it moved some heavy elements' by next to nothing, and Bi's in Bi₂Se₃ by over half."], "caution": "Some of these results are doubtful; see the notes after them.", "structure": {"cell": {"a": 4.122, "c": 11.877}, "sites": [["Ca", "2a", 0, 0, 0], ["Au", "4e", 0, 0, 0.3849], ["Zn", "2c", 0, 0.5, 0.25], ["Ga", "2d", 0, 0.5, 0.75]], "relaxed_in": "r²SCAN", "starting_structure": "a calculated one from the Alexandria database"}, "values": {"sites": {"Ca": {"Vzz_1e21_V_per_m2": 2.44, "asymmetry": 0.0, "isotope": "43Ca", "quadrupole_coupling_size_MHz": 2.41, "highest_NQR_line_MHz": 0.516}, "Au": {"Vzz_1e21_V_per_m2": -16.6, "asymmetry": 0.46, "Vzz_axis": "along c (towards a neighbouring Au)", "isotope": "197Au", "quadrupole_coupling_size_MHz": 219, "highest_NQR_line_MHz": 113}, "Zn": {"Vzz_1e21_V_per_m2": -0.71, "asymmetry": 0.0, "isotope": "67Zn", "quadrupole_coupling_size_MHz": 2.09, "highest_NQR_line_MHz": 0.627}, "Ga": {"Vzz_1e21_V_per_m2": -2.76, "asymmetry": 0.0, "isotope": "69Ga", "quadrupole_coupling_size_MHz": 11.4, "highest_NQR_line_MHz": 5.71}}}, "ground_state": {"method": "r²SCAN", "program": "dft", "energy_above_hull_meV_per_atom": 15, "magnetic_order": "none"}, "notes_on_the_results": {"notes": ["By Löwdin's projections in the DFT code, Au's d orbitals hold 9.67 electrons, and dxy + dx²−y² − (dxz + dyz)/2 − dz² is +0.01, with z along the axis of Vzz. These counts move charge from anions to cations, so they compare only between sites with like neighbours, and to about 0.03 electron. A positive imbalance makes Vzz more positive, but uneven p orbitals, which aren't counted, often outweigh it.", "The gradient at Au is less sure than the known error says. Those of linear gold(I) were 11 to 38% too small, and those of square-planar gold(III) up to 1.9 mm/s off, most of all where the measured one is near zero.", "At Ca, Zn and Ga, a coarser mesh of k-points may change the gradient by up to a quarter, or by 0.04 × 10²¹ V/m² where it is small."]}, "run_times": {"this_property": ["r²SCAN single point with electric field gradients (5 atoms, 4,000 k-points): 59 s on 4 vCPUs (Intel Xeon).", "r²SCAN single point with electric field gradients on a coarser k-mesh as a check (5 atoms, 1,944 k-points): 19 s on 4 vCPUs (Intel Xeon).", "r²SCAN single point (5 atoms, 864 k-points): 23 s on 4 vCPUs (AMD EPYC).", "Together these used 6.7 vCPU-minutes."]}}